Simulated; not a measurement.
{"formula": "YSi", "space_group": "Pnma", "property": "surface energy and work function", "of": {"face": "(0 0 1)", "termination": "YSi, with YSi at 1.47 Å beneath it as cut"}, "method": {"name": "r²SCAN on a slab", "program": "dft", "known_error": "In our r²SCAN tests, work functions were 0.2 eV too low on average and up to 0.7 (37 faces of 16 crystals), and five elements' mean surface energies within 21% of measurement; compounds' are untested."}, "notes": ["The surface stress is rough: in our test on one face of a metal, it went from 0.8 to 1.9 N/m with the mesh and the thickness.", "The cut breaks 19.7 Y–Si (3.00 to 3.16 Å), 19.7 Y–Y (3.62 to 3.67 Å) and 6.6 Si–Si (2.48 Å) bonds per nm², for the two new faces together.", "The slab is bare and stoichiometric. A learned potential (PET-OMat) chose its cut and starting positions, from which r²SCAN relaxed it. A reconstruction may have been missed, and no other thickness was tried."], "structure": {"cell": {"a": 7.922, "b": 3.841, "c": 5.707}, "sites": [["Y", "4c", 0.1793, 0.25, 0.115], ["Si", "4c", 0.0375, 0.25, 0.6277]], "relaxed_in": "r²SCAN", "starting_structure": "a calculated one from the Alexandria database", "slab": {"atoms": 24, "thickness_A": 17.1, "surface_cell": {"a": 3.84, "b": 7.92, "gamma": 90.0}}}, "values": {"surface_energy_J_per_m2": 1.31, "work_function_eV": 3.19, "tensile_surface_stress_averaged_over_directions_N_per_m": 0.3, "outer_atoms_move_out_from_slab_middle_A": {"Si": -0.15, "Y": -0.09}}, "ground_state": {"method": "r²SCAN", "program": "dft", "energy_above_hull_meV_per_atom": 0, "magnetic_order": "none"}, "run_times": {"this_property": ["The learned potential PET-OMat, first guess at the structure, which DFT may not use (8 atoms): 11 s on 4 vCPUs (AMD EPYC).", "The learned potential PET-OMat, screening and relaxations of candidate slabs, 3 runs (at most 112 atoms): from 21 s (1 face) to 87 s (13 faces) on 16 vCPUs, summing to 2.4 min.", "r²SCAN relaxation in a fixed cell, 3 runs (cell with vacuum, 5 steps): from 19 s (16 atoms, 70 k-points) to 32 s (32 atoms, 28 k-points) on 16 vCPUs (AMD EPYC), summing to 79 s.", "r²SCAN single point, 6 runs: from 5 s (8 atoms, 1,260 k-points) to 27 s (32 atoms, 50 k-points, cell with vacuum) on 16 vCPUs (AMD EPYC), summing to 99 s.", "Together these used 87 vCPU-minutes.", "These runs were for 3 cuts of its faces together."]}}